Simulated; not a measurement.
{"formula": "SiAs2", "space_group": "Pa-3", "property": "the band gap in LAK, TASK, mTASK or HLE17, semilocal stand-ins for a hybrid", "method": {"name": "a meta-GGA made for gaps, starting from the crystal as relaxed in r²SCAN", "program": "VASP 6.6.1", "settings": {"functional": "LAK"}, "run_in": "LAK", "in_general": "Each meta-GGA is self-consistent on the ground state's structure and magnetic order, without spin–orbit coupling. Against measured gaps, our mean signed errors for s–p semiconductors and for insulators over 4.5 eV were: TASK +0.1 and −0.5 eV, mTASK +0.4 and +0.5, LAK −0.2 and −2.4, HLE17 −0.3 and −1.7, and r²SCAN −0.6 and −2.5. All were low for oxides with empty d shells, and TASK averaged −0.7 in oxides and fluorides. VASP gives the levels, and our own scripts find the band edges. Any check in GPAW calls Libxc through a wrapper of our own for LAK and HLE17, and makes some of its PAW files afresh."}, "values": {"band_gap_in_LAK_in_eV": 0, "excess_of_the_least_direct_gap_over_the_band_gap_in_LAK_in_eV": null}, "structure": {"cell": {"a": 6.055}, "sites": [["Si", "4a", 0, 0, 0], ["As", "8c", 0.3853, 0.3853, 0.3853]], "relaxed_in": "r²SCAN", "starting_structure": "a calculated one from the Materials Project"}, "notes_on_the_results": {"notes": ["Band gap in LAK, by VASP, on the structure that r²SCAN gave: none, as the valence and conduction bands overlap, by at least 0.52 eV. The valence bands' top is at X, and the conduction bands' bottom at R.", "Band gap in r²SCAN itself, by our DFT code in the ground state: none, so it is a metal."]}, "run_times": {"this_calculation": ["VASP, LAK ground state and band-edge search (12 atoms, 5×5×5 k-mesh): 2.9 min on 16 vCPUs (AMD EPYC)."]}}